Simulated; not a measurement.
{"formula": "Cs3OCl", "space_group": "Pnma", "property": "relaxed structure and formation energy", "method": {"name": "r²SCAN+rVV10", "program": "dft", "known_error": "On compounds with a large volume per atom in our tests, it missed measured formation enthalpies by 0.06 eV per atom and volumes by 1.7% on average. Its competing phases and elements may have used one too. Put on one zero, their energies agreed within 0.13 meV per atom in nine of ten, but about one magnetic run in fifty ended in another state."}, "notes": ["A learned potential took the relaxation's first steps, and DFT finished it. No distortion of lower symmetry was looked for, except any that an order of spins or orbitals brings, so the crystal may be unstable against one.", "The hull is built from a list of measured and predicted phases of these elements, in the same method. Most of those were relaxed by a learned potential and then loosely by DFT, which in a few left the potential's cell as it was.", "A label such as Cs1 counts that element's sites, in the structure's order.", "The formation energy is relative to bcc Cs, O₂ molecules and Cl₂ molecules.", "The gap in r²SCAN+rVV10 is typically 20 to 30% too narrow, by our tests."], "caution": "Some of these results are doubtful; see the notes after them.", "values": {"formation_energy_eV_per_atom": -1.673, "energy_above_hull_meV_per_atom": 0, "cohesive_energy_eV_per_atom": 2.97, "band_gap_eV": 2.32, "gap_is_direct": true, "least_direct_gap_eV": 2.32, "density_g_per_cm3": 4.5, "volume_Å3_per_atom": 33.25, "magnetic_order": "none", "dimensions_of_bonding": 3, "is_polar": false, "nearest_neighbours_Å": {"Cs–O": 2.66, "Cs–Cl": 3.52}, "neighbours": {"Cs1": "3 O (2 at 2.91 and 1 at 2.92 Å), 1 Cs at 3.74 Å and 2 Cl at 3.83 and 3.87 Å", "Cs2": "2 O at 2.87 Å (100° apart) and 3 Cl (1 at 3.62 and 2 at 3.63 Å) [distorted CsO₂Cl₃ square pyramid]", "Cs3": "1 O at 2.66 Å and 4 Cl (2 at 3.52 and 2 at 3.54 Å) [distorted CsOCl₄ square pyramid]", "O": "6 Cs at 2.66 to 2.92 Å", "Cl": "9 Cs at 3.52 to 3.87 Å"}, "lowest_mixture_of_other_formulas": [{"formula": "Cs6OCl4", "space_group": "R-3c", "share_of_atoms": 0.55, "formation_energy_eV_per_atom": -2.03, "structure_is_from": "the Materials Project"}, {"formula": "Cs2O", "space_group": "R-3m", "share_of_atoms": 0.45, "formation_energy_eV_per_atom": -1.195, "structure_is_from": "the Materials Project"}], "energy_above_that_mixture_meV_per_atom": -18}, "measured": ["Measured at an unlisted temperature: a = 9.443 Å, b = 4.452 Å and c = 16.320 Å (Zeitschrift für Naturforschung B 50, 1415, 1995; COD 7222757). The relaxed volume is 3.0% smaller. In the measured cell, the relaxed fractional coordinates put every atom within 0.04 Å of its measured place.", "Measured: volume 34.30 Å³/atom (diffraction)."], "structure": {"cell": {"a": 9.389, "b": 4.379, "c": 16.178}, "sites": [["Cs", "4c", 0.0301, 0.25, 0.1006], ["Cs", "4c", 0.1714, 0.25, 0.5007], ["Cs", "4c", 0.2875, 0.25, 0.7894], ["O", "4c", 0.1639, 0.25, 0.9377], ["Cl", "4c", 0.4237, 0.25, 0.1708]], "relaxed_in": "r²SCAN+rVV10", "before_relaxation": {"source": "a measured one from the Crystallography Open Database", "space_group": "Pnma", "cell": {"a": 9.443, "b": 4.452, "c": 16.32}, "sites": [["Cs", "4c", 0.0278, 0.25, 0.0996], ["Cs", "4c", 0.1712, 0.25, 0.5019], ["Cs", "4c", 0.2897, 0.25, 0.7902], ["O", "4c", 0.1659, 0.25, 0.9384], ["Cl", "4c", 0.4218, 0.25, 0.1724]]}}, "notes_on_the_results": {"notes": ["Learned potentials relaxed some other structures of this formula and put them higher, and DFT didn't calculate them, so one may still be lower. The nearest are in space groups P6_3/mmc and Pm-3m, and are estimated to lie about 25 and 115 meV per atom higher.", "The relaxed crystal is itself among the listed phases, one from the Materials Project, and the Materials Project or the COD lists a sample in its space group.", "No moments survive from a start with parallel spins.", "The band gap is direct, at Γ. The valence bands are as high at the zone-boundary point k = (0.5, 0.5, 0.5), to within 0.01 eV. Here k is in the reciprocal axes of the conventional cell."]}, "run_times": {"relaxation_and_ground_state": ["r²SCAN+rVV10 single point (20 atoms, 16 k-points, spin-polarised): 32 s on 4 vCPUs (AMD EPYC).", "r²SCAN+rVV10 single point (20 atoms, 72 k-points): 14 s on 16 vCPUs (AMD EPYC).", "r²SCAN+rVV10 relaxation (20 atoms, 16 k-points, 5 steps): 12 s on 16 vCPUs (AMD EPYC).", "r²SCAN+rVV10 single point with band energies, 2 runs (20 atoms, 16 k-points): 10 s (bands at 15 k-points) and 17 s (bands at 46 k-points) on 16 vCPUs (AMD EPYC).", "Together these used 16 vCPU-minutes."]}}